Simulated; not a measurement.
{"material": "amorphous Ge₂₀S₆₈Te₁₂", "family": "infrared chalcogenide glasses", "design": {"base": "S", "second": "Te", "second_percent": 12, "third": "Ge", "third_percent": 20, "fourth": null, "fourth_percent": 0}, "nominal_atomic_percent": {"Ge": 20.0, "S": 68.0, "Te": 12.0}, "method": "A learned potential (a NEP) cooled 6 melts of about 100 atoms (starting temperature 1200 K) at 0.7 K/ps, under 0.3 GPa, and another, PET-MAD, annealed them. r²SCAN+rVV10 then relaxed each glass's atoms and volume at 0 K. The melts were cooled under a load, which was chosen to bring six trial glasses near their measured densities. So fast a quench leaves more disorder than a real glass has, and the composition may really crystallise or unmix. VASP then calculated the cells in r²SCAN+rVV10 at one k-point, without spin. A cell counts as relaxed if no force is over 0.15 eV/Å. A learned potential proposes how the ions follow a strain or a field, and directions in which it slides are pinned. That can leave one cell's modulus a fifth too high. The moduli are Voigt's averages, an upper bound. Neighbours are counted within 0.4 Å of the sum of their covalent radii but not across four-membered rings, and their means are over the atoms. The mean bond length averages each kind of bond's median. The formation energy is from the elements' crystals and molecules, whose runs had their own cutoff and k-meshes, with no correction. The electrons' responses are plain r²SCAN's. The spectrum is of independent electrons on a finer mesh, with the empty bands raised by HSE06's shift. Tauc's line is fitted where α is 100,000 to 400,000 per cm. The index is at 1550 nm, from that spectrum alone. The index leaves out the defects' absorption, below the Tauc gap or under 0.25 eV in r²SCAN. A nearly gapless cell's index can be a fifth from the others'.", "check_against_measurements": {"summary": "Against measurements on chalcogenide films and glasses, this method's mean error, and its root-mean-square error in a change, were: density 3% low and 4% (32 cases, and 1 with no value); Young's modulus 14% low and 20% (32 cases); index 7% high and 11% (18 cases); dielectric constant κ 4% high and 24% (8 cases, and 2 with no value); Tauc gap 22% low and 29% (27 cases). Over amorphous materials of all sorts, they were 1% high and 2% for 50 bond lengths, and 1% high and 13% for 53 coordination numbers. Between like materials the Tauc gap did no better than predicting no change. There were too few cases to judge dielectric constant κ. No formation energy or thermal conductivity was compared.", "properties": {"density": {"bar": "met", "least_change_taken_as_resolved": "10%"}, "Young's modulus": {"bar": "missed, with an error in a change of 20%, against a bar of 13% and 44% for predicting no change", "least_change_taken_as_resolved": "22%"}, "refractive index": {"bar": "missed, with an error in a change of 11%, against a bar of 3.5% and 22% for predicting no change", "least_change_taken_as_resolved": "13%"}, "mean bond length": {"bar": "missed, with an error in a change of 2.7% among films, against a bar of 2% and 22% for predicting no change", "least_change_taken_as_resolved": "4%"}, "mean coordination number": {"bar": "missed, with an error in a change of 13% (15% among films), against a bar of 10% and 69% for predicting no change", "least_change_taken_as_resolved": "17%"}}, "failed": {"Tauc gap, between like materials": "an error in a change of 29%, against a bar of 9% and 24% for predicting no change"}}, "remarks": ["Tauc's line is fitted to the cells' mean r²SCAN spectrum of independent electrons, raised by that much, where α is 100,000 to 400,000 cm⁻¹."], "caution": "Some of these results are doubtful; see the notes after them.", "density_g_per_cm3": {"mean": 3.018, "standard_error": 0.032, "cells": 6}, "youngs_modulus_gpa": {"mean": 14.385, "standard_error": 0.862, "cells": 6}, "refractive_index": {"mean": 2.306, "standard_error": 0.035, "cells": 4}, "static_dielectric_constant": {"mean": 7.366, "standard_error": 0.493, "cells": 2}, "tauc_gap_ev": {"mean": 1.698, "standard_error": 0.114, "cells": 4}, "mean_coordination": {"mean": 2.417, "standard_error": 0.003, "cells": 6}, "mean_bond_length_angstrom": {"mean": 2.257, "standard_error": 0.002, "cells": 6}, "formation_energy_ev_per_atom": {"mean": -0.127, "standard_error": 0.001, "cells": 6}, "reuss_lower_bound_on_youngs_modulus_gpa": 11.621, "neighbours": {"Ge": {"S": {"number": 3.975, "median_distance_angstrom": 2.238}, "Te": {"number": 0.025, "median_distance_angstrom": 2.637}}, "S": {"Ge": {"number": 1.169, "median_distance_angstrom": 2.238}, "S": {"number": 0.525, "median_distance_angstrom": 2.054}, "Te": {"number": 0.301, "median_distance_angstrom": 2.434}}, "Te": {"Ge": {"number": 0.042, "median_distance_angstrom": 2.637}, "S": {"number": 1.708, "median_distance_angstrom": 2.434}, "Te": {"number": 0.417, "median_distance_angstrom": 2.774}}}, "spectrum": {"note": "Near and below the gap it includes the defect states that so fast a quench leaves.", "photon_energy_ev": [0.7, 1.2, 1.7, 2.2, 2.7, 3.2, 3.7, 4.2, 4.7], "epsilon_2": [0.324, 0.548, 0.774, 1.273, 1.947, 3.077, 4.077, 4.518, 4.717]}, "notes_on_the_results": {"remarks": ["Cell 1 gave no response to a field. Its ε∞ was very uneven or far too large, as a level in the gap can make it, and is left out.", "Cell 2 gave no response to a field. Its ε∞ was very uneven or far too large, as a level in the gap can make it, and is left out.", "Cell 3's response to a field is kept, but is doubtful. Its gap in r²SCAN is under 0.25 eV on the spectrum's finer mesh, and defect levels often inflate such a cell's ε∞, which here is 5.4.", "Where a cell's gap on that mesh is over 0.25 eV, ε∞ is 5.1.", "HSE06's highest filled and lowest empty levels at Γ, which may be a defect's, lie 0.50, 0.51, 0.54, 1.51 eV apart in the cells. It puts the six levels on each side of the gap 0.55 eV further apart, on average, than r²SCAN does.", "The cells' own indices are 2.407, 2.281, 2.277, 2.257, and those cells' mean density is 2.987 g/cm³."]}, "run_times": ["melt and quench on a learned NEP in LAMMPS, and an anneal on PET-MAD-S 1.6, 6 runs (100 atoms): 1,073 to 1,387 s each on 4 vCPUs (AMD EPYC).", "r²SCAN+rVV10 relaxation in VASP, 6 runs (100 atoms): 364 to 1,328 s each on 16 vCPUs (AMD EPYC).", "r²SCAN response to a field in VASP, 4 runs (100 atoms): 2,244 to 4,289 s each on 16 vCPUs (AMD EPYC, Intel Xeon).", "r²SCAN+rVV10 force constants in VASP, 4 runs (100 atoms): 827 to 1,021 s each on 16 vCPUs (AMD EPYC).", "r²SCAN+rVV10 elastic constants in VASP, 6 runs (100 atoms): 718 to 1,726 s each on 16 vCPUs (AMD EPYC, Intel Xeon).", "HSE06 levels in VASP, 4 runs (100 atoms): 184 to 259 s each on 16 vCPUs (AMD EPYC, Intel Xeon).", "r²SCAN optical spectrum in VASP, 4 runs (100 atoms): 576 to 888 s each on 16 vCPUs (AMD EPYC, Intel Xeon)."]}